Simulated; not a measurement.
{"formula": "In2ZrF6", "space_group": "P-3m1", "property": "orbital make-up of the electronic states", "method": {"name": "r²SCAN+rVV10, with Löwdin's projections of the states", "program": "our DFT code", "known_error": "In our tests on 61 crystals, our DFT code and VASP agreed within 0.05 eV on a centre and 1 point on a share nine times in ten, but another choice of orbitals often changes a share by 10 to 60% of itself, and typically moves a centre by 0.1 eV, or by 0.3 for an early metal's d and 0.7 for a metal's p."}, "notes": ["Our DFT code projects the states on free atoms' orbitals, made orthogonal by Löwdin's method, and our own script averages over energy, so counts and shares are approximate.", "A shell's centre is the mean energy of the middle 80% of its filled states, over all its element's atoms, and its marks are the means around their 10% and 90% points. Its count includes its share of the bonds, so a formally empty shell has one too.", "What a shell has below the lowest energy that is counted, as in the 2s bands of N, O and F, is left out, so its count can be short.", "Energies are from the valence-band top, and states are counted down to −12 eV, or −17 for In 5s. A shell may have gaps between its marks, so its centre is a mean and needn't be a level. Weight in a distant band can pull a mark far out, and the centre too.", "The shares of the highest filled and the lowest empty state are means over any states that are degenerate with them. Those within 0.3 eV can differ, since a flatter band nearby can outweigh that state.", "The rest of the states lies in shells that aren't named, such as most elements' outer s, or in no orbital, as between the atoms. Most metals' empty p shells aren't projected on, so their neighbours' counts and shares take in part of that weight.", "These states are calculated without spin–orbit coupling, which would split In 5p.", "The remaining notes are on the crystal's structure and ground state.", "The gap of a halide in r²SCAN+rVV10 is typically 25 to 35% too narrow, by our tests."], "caution": "The crystal's structure or ground state is in some doubt; see the notes after the results.", "values": {"filled_shells": {"In 5s": {"electrons_per_atom": 1.5, "centre_eV": -3.26, "lower_mark_eV": -8.1, "upper_mark_eV": -1.0}, "In 5p": {"electrons_per_atom": 0.8, "centre_eV": -4.15, "lower_mark_eV": -7.7, "upper_mark_eV": -1.3}, "Zr 4d": {"electrons_per_atom": 1.5, "centre_eV": -7.1, "lower_mark_eV": -8.4, "upper_mark_eV": -6.0}, "F 2p": {"electrons_per_atom": 5.5, "centre_eV": -6.15, "lower_mark_eV": -7.7, "upper_mark_eV": -5.3}}, "shares_within_0.3_eV_of_the_valence_band_top_percent": {"In 5s": 77, "In 5p": 15, "F 2p": 6, "the rest": 1}, "shares_within_0.3_eV_of_the_conduction_band_bottom_percent": {"In 5p": 84, "F 2p": 5, "Zr 4d": 3, "the rest": 8}, "shares_of_the_highest_filled_state_percent": {"In 5s": 81, "In 5p": 13, "F 2p": 6}, "shares_of_the_lowest_empty_state_percent": {"In 5p": 85, "F 2p": 4, "Zr 4d": 3, "the rest": 8}}, "structure": {"cell": {"a": 5.74, "c": 6.372}, "sites": [["In", "2d", "1/3", "2/3", 0.4295], ["Zr", "1a", 0, 0, 0], ["F", "6i", 0.1642, 0.8358, 0.1847]], "relaxed_in": "r²SCAN+rVV10", "starting_structure": "a calculated one from the Alexandria database"}, "ground_state": {"method": "r²SCAN+rVV10", "program": "our DFT code", "energy_above_hull_meV_per_atom": 69, "magnetic_order": "none"}, "notes_on_the_results": {"notes": ["The remaining notes are on the crystal's structure and ground state.", "The crystal's relaxation moved far from the starting structure."]}, "run_times": {"this_property": ["Our DFT code, r²SCAN+rVV10 single point with density of states (9 atoms, 100 k-points, 1,089-point k-mesh for the density of states): 9 s on 16 vCPUs (AMD EPYC)."]}}